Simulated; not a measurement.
{"formula": "Nb5V3S20", "space_group": "Cm", "property": "band gap", "method": {"name": "HSE06, without phonons or spin–orbit coupling", "program": "dft", "known_error": "In our tests on 44 magnetic insulators of 3d metals, HSE06 missed the measured gap, mostly an edge of absorption, by 0.7 eV on average, and was usually too wide."}, "notes": ["Whether the gap is direct is judged in the zone of the magnetic cell, which is twice as large as the crystal's primitive cell and folds its bands.", "HSE06 can open a false gap in a magnetic chalcogenide, pnictide or intermetallic compound of V, Cr, Fe, Co or Ni that is really a metal, or make a real gap far too wide: in one of our tests three times the measured one.", "The remaining notes are on the crystal's structure and ground state.", "r²SCAN+rVV10 can give a metal moments that are too large, or that the real one lacks, and can choose the wrong order."], "caution": "The crystal's structure or ground state is in some doubt; see the notes after the results.", "structure": {"cell": {"a": 17.664, "b": 6.732, "c": 10.134, "beta": 116.93}, "sites": [["Nb", "2a", 0.0008, 0, -0.0004], ["Nb", "2a", 0.133, 0, 0.5534], ["Nb", "2a", 0.5, 0, 0], ["Nb", "4b", 0.4159, 0.249, 0.2753], ["V", "2a", 0.6303, 0, 0.5452], ["V", "4b", 0.2916, 0.2672, 0.7397], ["S", "2a", 0.0193, 0, 0.2698], ["S", "2a", 0.217, 0, 0.8049], ["S", "2a", 0.297, 0, 0.1573], ["S", "2a", 0.352, 0, 0.3837], ["S", "2a", 0.3835, 0, 0.7322], ["S", "2a", 0.5209, 0, 0.2741], ["S", "2a", 0.7118, 0, 0.7988], ["S", "2a", 0.7975, 0, 0.1576], ["S", "2a", 0.853, 0, 0.3839], ["S", "2a", 0.888, 0, 0.7247], ["S", "4b", 0.0303, 0.2524, 0.548], ["S", "4b", 0.0642, 0.2506, 0.8924], ["S", "4b", 0.1191, 0.2504, 0.1189], ["S", "4b", 0.2067, 0.2534, 0.4821], ["S", "4b", 0.3967, 0.2508, 0.0041]], "relaxed_in": "r²SCAN+rVV10", "starting_structure": "a calculated one from the Materials Project"}, "values": {"band_gap_eV": 0.44, "gap_type": "indirect, but nearly direct", "least_direct_gap_eV": 0.46}, "ground_state": {"method": "r²SCAN+rVV10", "program": "dft", "energy_above_hull_meV_per_atom": 0, "band_gap_eV": 0.0, "magnetic_order": "antiferromagnetic"}, "notes_on_the_results": {"notes": ["The remaining notes are on the crystal's structure and ground state.", "The ground state's bands, in r²SCAN+rVV10, touch or overlap only slightly, and that functional can close a real gap."]}, "run_times": {"this_property": ["HSE06 single point with band energies, 2 runs (56 atoms, 6 k-points, spin-polarised): 7.5 min (bands at 7 k-points) and 9.6 min (bands at 11 k-points) on 32 vCPUs (AMD EPYC).", "PBEsol+U single point, 2 runs (56 atoms, 4 k-points, spin-polarised): 14 to 42 s each on 16 vCPUs (AMD EPYC).", "PBEsol+U search for the lowest filling of the orbitals (56 atoms, 4 k-points, spin-polarised, light settings): 5.1 min on 16 vCPUs (AMD EPYC).", "HSE06 single point with band energies (56 atoms, 6 k-points, bands at 11 k-points, spin-polarised): 2.9 h on 32 vCPUs (AMD EPYC).", "Together these used 102 vCPU-hours."]}}